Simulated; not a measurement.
{"formula": "NiP2O7", "space_group": "P-1", "property": "refractive index and optical absorption", "method": {"name": "r²SCAN+U by independent particles, moved to HSE06's gap, without excitons, local fields, phonons or spin–orbit coupling", "program": "dft", "known_error": "We have no test on magnets, and in our tests on 54 other crystals with direct gaps over 1.2 eV, it missed the refractive index measured below the gap by 3% on average."}, "notes": ["HSE06 can hold up moments and open a false gap in a compound that is really a metal, as many with one d electron or a mixed valence are.", "The onsets share the error of HSE06's gap. In our tests on 44 magnetic insulators of 3d metals, HSE06 missed the measured gap, mostly an edge of absorption, by 0.7 eV on average, and was usually too wide.", "Coordinates of k are in the reciprocal axes of the conventional cell.", "The remaining notes are on the crystal's structure and ground state.", "In our tests on oxides, the gap in r²SCAN with a U missed measured ones by 0.5 eV on average, and was about as often too wide as too narrow.", "r²SCAN+U can choose the wrong magnetic order, or give one to a crystal that really has none."], "caution": "Some of these results are doubtful; see the notes after them.", "values": {"refractive_index_at_long_wavelengths": 2.27, "electronic_permittivity": 5.15, "refractive_index_at_589_nm": 1.61, "refractive_index_at_589_nm_by_polarisation": {"at 4° from a": 1.44, "at 29° from c": 1.83, "at 10° from b": 1.83}, "birefringence_at_long_wavelengths": 0.988, "birefringence_at_589_nm": 0.391, "abbe_number": null, "onset_of_direct_absorption_at_1_per_μm_eV": 1.14, "onset_above_band_gap_eV": 0.02, "onset_of_direct_absorption_at_10_per_μm_eV": 1.22, "direct_absorption_at_589_nm_per_μm": 21, "efficiency_of_an_ideal_solar_cell_0.5_μm_thick_by_direct_absorption_percent": 32.7}, "structure": {"cell": {"a": 6.441, "b": 6.516, "c": 6.695, "alpha": 89.3, "beta": 113.36, "gamma": 94.08}, "sites": [["Ni", "2i", 0.1045, 0.357, 0.2044], ["P", "2i", 0.2216, 0.8524, 0.2454], ["P", "2i", 0.3487, 0.6137, 0.6572], ["O", "2i", 0.0603, 0.6688, 0.1305], ["O", "2i", 0.118, 0.0527, 0.2378], ["O", "2i", 0.1917, 0.6619, 0.7643], ["O", "2i", 0.2522, 0.4145, 0.5248], ["O", "2i", 0.3494, 0.7938, 0.4927], ["O", "2i", 0.4002, 0.9054, 0.1509], ["O", "2i", 0.4091, 0.4007, 0.1879]], "relaxed_in": "r²SCAN+U (U = 2.4 eV on Ni)", "starting_structure": "a calculated one from the Alexandria database"}, "ground_state": {"method": "r²SCAN+U", "program": "dft", "energy_above_hull_meV_per_atom": 222, "magnetic_order": "ferromagnetic"}, "notes_on_the_results": {"notes": ["Every transition is moved up by 0.78 eV, which makes the least direct gap 1.14 eV, as in HSE06. That is also its band gap, to within 0.02 eV.", "The transition across r²SCAN+U's least direct gap, at the zone-boundary point k = (0.5, −0.5, 0), is weak: its Kane energy 2|p|²/m is 0.09 eV, as a mean over polarisations. No transition at that point up to 3.0 eV higher has a mean Kane energy of 1 eV. But absorption is strong just above that gap, so the transition across the least direct gap doesn't describe the edge.", "Some polarisation reaches 1 per μm at 1.14 eV, and at 1.31 eV all of them do, a spread of 0.18 eV. The first polarisation lies at 29° from c and the last at 31° from b, 88° apart.", "Up to 8 eV, the mean ε₂, smoothed by 0.1 eV, has peaks of 5.9 at 1.3 eV, 4.1 at 1.9 eV and 0.81 at 6.2 eV.", "Light of 589 nm lies above the direct gap, so the index there is the real part of a complex one, which we haven't tested and which can change fast with the wavelength. The mean index doesn't rise from 656 nm to 486, where it is 2.11 and 1.75, so it has no Abbe number.", "Sunlight (AM1.5G) offers 43.8 mA/cm² above the band gap of 1.12 eV, of which a film 500 nm thick on a mirror, with no reflection at its front, absorbs 43.0. With only the radiative loss of a perfect absorber with that gap, a film's efficiency would be 32.7%. That is as uncertain as the absorption near the edge.", "The shift exceeds the gap that it corrects, so the strength of the absorption near the edge is uncertain. Where that absorption is strong, the index is uncertain too, even at long wavelengths. In a magnet one shift for all transitions is crude, and those within an ion's own shell, which colour many such crystals, are missing.", "The remaining notes are on the crystal's structure and ground state.", "Another structure of this formula, one from the Materials Project in space group P2_1, lies 30 meV per atom below the crystal."]}, "run_times": {"this_property": ["HSE06 single point with band energies (20 atoms, 36 k-points, bands at 7 k-points, spin-polarised): 36 s on 16 vCPUs (AMD EPYC).", "r²SCAN+U single point with independent-particle optics (20 atoms, 150 k-points, 75-point k-mesh for the optics, 141 bands, k·p interpolation between the k-points, spin-polarised): 50 s on 16 vCPUs (Intel Xeon).", "r²SCAN+U single point with independent-particle optics (20 atoms, 150 k-points, 1 k-point for the optics, 34 empty bands, spin-polarised): 1.9 min on 16 vCPUs (Intel Xeon).", "Together these used 53 vCPU-minutes."]}}